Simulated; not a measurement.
{"series": "added F (1/12 for each (1×1) cell), on bare bcc (110) faces of the class: metal", "what_changes": "the material, and with it the slab's cell and thickness", "about": "These values are gathered from the members' own records, and the series may have further members that aren't given here. A pair of members is compared in the methods that have both. The methods disagree on it if two put it in opposite orders, each by more than any stated margin, and it's otherwise too close to tell if one is within that margin. Signs are counted likewise. A percentage is null where the mean size is within the margin. Agreement between methods doesn't show that they're right.", "quantities": [{"quantity": "the mean energy of 1/2 F₂(g) → F(surface), in eV", "methods_and_checks": ["r²SCAN+rVV10, on the lowest structures that a search on learned potentials and DFT's relaxations found. A mean or a change counts from the starting surface. RPBE and rev-vdW-DF2 are single points on the r²SCAN+rVV10 structures and lattice, and of those only rev-vdW-DF2 has dispersion. The cell keeps the untreated lattice, so a modified layer can be strained. Energies have no zero-point, thermal or spin–orbit terms, and none is a barrier. Against measurements, r²SCAN+rVV10 overbound atoms on metals by a mean 12% of their bonds (28% for halogens), where RPBE erred by 5%, and its shifts of levels were off by 38%. Both missed our marks."], "members": [{"member": "bare Mo(110), at 1.2 per nm²", "note": "The added atoms lie on the surface, and break none of its back bonds.", "r²SCAN+rVV10": -4.3, "RPBE": -3.63, "rev-vdW-DF2": -4.01}, {"member": "bare Nb(110), at 1.1 per nm²", "note": "The added atoms lie on the surface, and break none of its back bonds.", "r²SCAN+rVV10": -5.07, "RPBE": -4.32, "rev-vdW-DF2": -4.7}, {"member": "bare W(110), at 1.2 per nm²", "note": "The added atoms lie on the surface, and break none of its back bonds.", "r²SCAN+rVV10": -4.11, "RPBE": -3.52, "rev-vdW-DF2": -3.88}], "agreement": {"margin": 0.03, "all methods": {"on_each_member's_sign": {"agree": 3, "disagree": 0}, "on_each_pair's_order": {"agree": 3, "disagree": 0}}, "RPBE against r²SCAN+rVV10": {"on_each_member's_sign": {"agree": 3, "disagree": 0}, "on_each_pair's_order": {"agree": 3, "disagree": 0}, "mean_difference": 0.67, "mean_absolute_difference_as_percent_of_the_mean_size": 14.9, "mean_absolute_difference_in_changes_between_members_as_percent_of_their_mean_size": 16.7}, "rev-vdW-DF2 against r²SCAN+rVV10": {"on_each_member's_sign": {"agree": 3, "disagree": 0}, "on_each_pair's_order": {"agree": 3, "disagree": 0}, "mean_difference": 0.297, "mean_absolute_difference_as_percent_of_the_mean_size": 6.6, "mean_absolute_difference_in_changes_between_members_as_percent_of_their_mean_size": 14.6}}}, {"quantity": "the change of the work function, in eV", "methods_and_checks": ["r²SCAN+rVV10, on the lowest structures that a search on learned potentials and DFT's relaxations found. A mean or a change counts from the starting surface. RPBE and rev-vdW-DF2 are single points on the r²SCAN+rVV10 structures and lattice, and of those only rev-vdW-DF2 has dispersion. The cell keeps the untreated lattice, so a modified layer can be strained. Energies have no zero-point, thermal or spin–orbit terms, and none is a barrier. Against measurements, r²SCAN+rVV10 overbound atoms on metals by a mean 12% of their bonds (28% for halogens), where RPBE erred by 5%, and its shifts of levels were off by 38%. Both missed our marks."], "members": [{"member": "bare Mo(110), at 1.2 per nm²", "r²SCAN+rVV10": 0.01, "RPBE": 0.02, "rev-vdW-DF2": 0.02}, {"member": "bare Nb(110), at 1.1 per nm²", "r²SCAN+rVV10": -0.07, "RPBE": -0.06, "rev-vdW-DF2": -0.05}, {"member": "bare W(110), at 1.2 per nm²", "r²SCAN+rVV10": 0.05, "RPBE": 0.06, "rev-vdW-DF2": 0.07}], "agreement": {"margin": 0.03, "all methods": {"on_each_member's_sign": {"agree": 2, "disagree": 0, "too_close_to_tell": 1}, "on_each_pair's_order": {"agree": 3, "disagree": 0}}, "RPBE against r²SCAN+rVV10": {"on_each_member's_sign": {"agree": 2, "disagree": 0, "too_close_to_tell": 1}, "on_each_pair's_order": {"agree": 3, "disagree": 0}, "mean_difference": 0.01, "mean_absolute_difference_as_percent_of_the_mean_size": 23.1, "mean_absolute_difference_in_changes_between_members_as_percent_of_their_mean_size": 0.0}, "rev-vdW-DF2 against r²SCAN+rVV10": {"on_each_member's_sign": {"agree": 2, "disagree": 0, "too_close_to_tell": 1}, "on_each_pair's_order": {"agree": 3, "disagree": 0}, "mean_difference": 0.0167, "mean_absolute_difference_as_percent_of_the_mean_size": 38.5, "mean_absolute_difference_in_changes_between_members_as_percent_of_their_mean_size": 8.3}}}]}